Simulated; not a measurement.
{"fragment": "TiNBr", "formula": "TiNBr", "face": "TiN(100)", "about": "Part of a network of reactions for the thermal atomic layer deposition of TiN on itself. The slab was cut from the crystal at rev-vdW-DF2's lattice (a = 4.230 Å), and is 6.4 Å thick, with its lowest 50% of atoms held and N and Ti outermost. In rev-vdW-DF2 it had the lowest surface energy of 6 endings with the film's own formula, of 6 low-index faces that aren't polar, each in its smallest cell. In rev-vdW-DF2's tests of this slab with Cl, CO and an adatom, a finer k-mesh than the energies' moved an energy of adsorption by up to 0.03 eV (1.4%), a wider cell (where the site was the same) by 0.010 eV (0.5%), and more held layers by 0.12 eV (6.2%), where the percentages are of those energies' mean size. Its low work function can bring the program's warning of density in the vacuum, but 7.5 Å more vacuum moved the energies of NH₃, NH₂ and Br by under 0.001 eV (0.1% of their binding). Vibrations are taken on a rigid slab, so by the reduced mass the stretch of a bond to one of its N, other than H's, can be a quarter or more too low.", "method": "Plane-wave PAW DFT. rev-vdW-DF2 made the structures and vibrations, from starts that learned potentials proposed, and r²SCAN+rVV10, optB88-vdW and RPBE are single points on those structures. optB88-vdW is close kin to rev-vdW-DF2, so their agreement shows little, and RPBE has no dispersion, so it binds large fragments too weakly. A star marks what is adsorbed. Each fragment is alone in its cell on a clean face, where a film that grows is crowded and rough. Energies are electronic, with no zero-point energy unless they say so. The slab is Ti48N48, with its lowest 48 atoms held, in a cell of 1.07 nm² by 22.5 Å, with a dipole correction. Its k-mesh is 2×2 shifted for structures and 3×3 for energies, which are extrapolated from a Gaussian smearing of 0.2 eV. Each energy had a search for lower electronic states. rev-vdW-DF2's also tested for a magnet, and the other methods have spin only where it found one. Free molecules and solids were relaxed in rev-vdW-DF2 too, in cells and meshes of their own, and each method has one cutoff for them and the slab. Atoms count as bonded within 1.22 times the sum of their covalent radii plus 0.1 Å, and hollows of different stacking aren't told apart. Wavenumbers are with the slab held still, so by the reduced mass the stretch of a bond to one of its atoms is too low, by up to about half where that atom is much the lighter.", "search": "The learned potential PET-MAD relaxed 112 starts, which were made by docking it at random sites. It then tried 64 changes to the lowest. Another learned potential relaxed 144 more starts. DFT relaxed 3 of the proposed structures.", "known_errors": ["Against 9 binding energies of H, O and small molecules on Ru, Rh and Ir, derived from measurements, the mean absolute error was 0.33 eV (29% of the mean size) in rev-vdW-DF2, 0.49 (43%) in r²SCAN+rVV10, 0.33 (29%) in optB88-vdW and 0.29 (25%) in RPBE. In rev-vdW-DF2, all of them were too strong. RPBE's error is mostly that of NH₃ and two alkanes, which it binds too weakly or not at all. In rev-vdW-DF2, 7 differences between them of over 0.2 eV (0.61 on average) were 25% off, and 100% had the right sign. So rev-vdW-DF2 missed our pass mark (0.2 eV and 25%, with differences under 50% off and 85% right in sign). Trends between faces are barely tested. No measured case had a halogen, a precursor or a large ligand, or was on Mo or a compound.", "In all 26 whole reactions that were checked against tabulated enthalpies (of metal halides, carbonyls and RuO₄), all four methods put the way from the gaseous precursor to the film too far uphill, by a mean 1.6 to 1.9 eV a molecule (47% to 57% of the mean size). Their spread doesn't show this error, and how it's shared among the steps is unknown.", "A random 75 early fragments were searched again, about three times as hard and from another seed. In rev-vdW-DF2 that found a state over 0.1 eV lower (3% of a mean formation energy) in 6 of them, by at most 0.8 eV. The larger ones among them had had about 50 to 65 starts on PET-MAD, where later ones have 112."], "formation_energy_eV": {"reaction": "Ti(solid) + HBr(g) + NH3(g) → TiNBr* + 2 H2(g)", "rev-vdW-DF2": -1.77, "r²SCAN+rVV10": -2.15, "optB88-vdW": -2.09, "RPBE": -1.08, "range": "1.07 eV, 60% of their mean size (0.38 eV without RPBE)", "signs": "agree"}, "in_rev-vdW-DF2": {"bonded": "Ti to 1 N and 4 Ti; Br to 1 Ti; N to 1 Ti", "bonds_to_the_slab_Å": {"Ti1–N(s)": [1.93], "Ti1–Ti(s)": [2.74, 3.03, 3.03, 3.05], "Br2–Ti(s)": [2.87], "N3–Ti(s)": [1.84]}, "own_bonds_Å": {"Ti1–Br2": 2.53, "Ti1–N3": 1.78}, "bader_charge_e": -0.52, "bader_charges_e": {"Ti1": 1.41, "Br2": -0.69, "N3": -1.24}, "work_function_eV": {"clean": 3.17, "with_it": 4.11}, "d_band_centre_of_the_bonded_atoms_when_clean_eV": 0.79, "moment_of_the_cell_μB": 0.88, "largest_move_of_a_slab_atom_Å": 0.41, "wavenumbers_cm-1": "39 73 75 123 186 234 347 596 764", "poses_and_their_eV_above_it_on_the_structures_mesh": [["Ti to 1 N and 4 Ti; Br to 1 Ti; N to 1 Ti", 0.0], ["Ti to 2 N and 2 Ti; N to 1 Ti", 0.91]], "structure_Å": "Ti1 0.00 0.00 1.96; Br2 2.34 0.48 2.80; N3 -1.74 -0.35 2.05; Ti(s) -2.10 -0.42 0.25; Ti(s) 0.48 -2.15 -0.12; Ti(s) -0.38 2.17 -0.12; Ti(s) 2.23 0.45 -0.07; N(s) 0.06 0.01 0.03"}, "run_times": ["a search for a fragment's poses with the learned potential PET-MAD (99 atoms): 267 s on 16 vCPUs (AMD EPYC).", "relaxations with a learned potential, and not DFT (99 atoms): 16 s on one shared H100.", "rev-vdW-DF2 relaxation of a slab, 4 runs (96 to 99 atoms): 72 to 363 s each on 16 vCPUs (AMD EPYC, Intel Xeon).", "rev-vdW-DF2 single point on a slab, with a search for lower electronic states, 3 runs (96 to 99 atoms): 50 to 1,047 s each on 16 vCPUs (AMD EPYC, Intel Xeon).", "r²SCAN+rVV10 single point on a slab, with a search for lower electronic states, 2 runs (96 to 99 atoms): 131 to 362 s each on 16 vCPUs (AMD EPYC).", "optB88-vdW single point on a slab, with a search for lower electronic states, 2 runs (96 to 99 atoms): 105 to 557 s each on 16 vCPUs (Intel Xeon).", "RPBE single point on a slab, with a search for lower electronic states, 2 runs (96 to 99 atoms): 47 to 245 s each on 16 vCPUs (AMD EPYC, Intel Xeon).", "rev-vdW-DF2 force constants of an adsorbate by finite differences in the DFT code (99 atoms): 1,168 s on 16 vCPUs (Intel Xeon)."]}